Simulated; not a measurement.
{"formula": "SrAg2GeSe2S2", "space_group": "C2", "property": "lattice thermal conductivity", "of": {"temperature_K": 600}, "method": {"name": "the phonons' Boltzmann equation with three-phonon, four-phonon and isotope scattering, and wave-like tunnelling between branches, on forces from r²SCAN", "program": "The DFT code, phono3py 4.13 and FourPhonon 1.3, with our own scripts for the force constants", "known_error": "In our tests near 300 K, some in PBEsol, crystals that were too anharmonic for this method or had imaginary modes came out at 0.3 to 4 times the measured value."}, "notes": ["Se and S are ordered here on sites with like surroundings, over which a real sample may mix them at random. The conductivity is the ordered model's. Scattering by disorder is left out, so the disordered alloy's may be several times lower, above all where it mixes unlike masses.", "Wavevectors q are in the reciprocal axes of the conventional cell.", "The remaining notes are on the crystal's structure and ground state.", "r²SCAN puts Cu's and Ag's filled d levels too high, so such a compound's gap is typically 0.6 to 1.1 eV too narrow, and can close."], "caution": "Some of these results are doubtful; see the notes after them.", "values": {"conductivity_W_per_m_K": null}, "structure": {"cell": {"a": 10.481, "b": 6.945, "c": 7.131, "beta": 131.74}, "sites": [["Ag", "4c", 0.1929, 0, 0.6766], ["Sr", "2a", 0, 1.0054, 0], ["Ge", "2b", 0, 0.4947, 0.5], ["Se", "4c", 0.1655, 0.6952, 0.8589], ["S", "4c", 0.1682, 0.3133, 0.4857]], "relaxed_in": "r²SCAN", "starting_structure": "a calculated one from the Open Quantum Materials Database"}, "ground_state": {"method": "r²SCAN", "program": "dft", "energy_above_hull_meV_per_atom": 7, "magnetic_order": "none"}, "notes_on_the_results": {"notes": ["The conductivity isn't settled, since in displacements as large as thermal motion's at 600 K the cubic forces are 30.6% of the harmonic ones, and we trust force constants of the lattice at rest only up to 30%. The fitted force constants give no imaginary phonon.", "Its phonons' widths are on average 22.9% of their frequencies, counting none as over 100%, where we trust this perturbation theory only up to 8%. Without four-phonon scattering, whose calculated rates are unsure once they are so high, the mean width would be 10.0%. The solution itself came to 0.34 W/(m K), as a mean over directions. That and the figures below may be far off, and count as no values. In our tests, crystals that were too anharmonic mostly came out at 0.4 to 0.9 times their measured conductivities, but CuI at 4 times. The force constants were fitted to the forces in 178 randomly displaced supercells, with Born charges found by perturbation theory with r²SCAN.", "By direction, the solution came to 0.30 W/(m K) along a, 0.43 along b and 0.29 along c, and its principal values are 0.28, 0.30 and 0.43. The lowest lies 6° from the normal to a and b.", "The heat capacity is 1.69 MJ/(m³ K). In displacements as large as classical thermal motion's, the cubic forces are 31% of the harmonic ones. The strongest bonds set that figure, which says little of a loosely held atom. Over all the modes, most of which carry little heat, the phonons' widths are on average 22.9% of their frequencies, and would be 10.0% without four-phonon scattering. Four-phonon collisions make 35% of the scattering of those that carry the heat.", "Half of the heat is carried by phonons below 26 cm⁻¹, and nine tenths below 131, in a spectrum that reaches 395 and whose widest gap runs from 289 to 368. Half is carried by free paths of over 2.9 nm, in modes that hold 0.62% of the heat capacity. Half is carried by phonons that are faster than 1.6 km/s, and half by those that live longer than 1.6 ps. These medians follow whichever modes still carry the heat, so more scattering can raise them.", "By frequency, in steps of 25 cm⁻¹ from zero, the shares of the heat are 42, 29, 8, 6, 4, 3, 1, 1, 0 and 1%, with 5% above 250. By branch, counted from the lowest at each wavevector, the first 6 carry 20, 27, 23, 2, 2 and 1%, and the other 18 together 25%.", "These are the 8 modes with the largest shares of the heat on this mesh of 1,386 wavevectors, each with its number of equivalent wavevectors, its frequency, speed and lifetime, and their joint share: branch 3 at q = (0, 1/11, 0), ×2, 19 cm⁻¹, 4.2 km/s, 7.6 ps, 4.7%; branch 3 at q = (1/7, 1/11, 0), ×4, 26 cm⁻¹, 3.4 km/s, 4.0 ps, 3.6%; branch 2 at q = (1/7, 0, 0), ×2, 11 cm⁻¹, 1.9 km/s, 16 ps, 2.8%; branch 3 at q = (1/7, 1/11, −1/9), ×4, 26 cm⁻¹, 3.7 km/s, 2.1 ps, 2.2%; branch 2 at q = (1/7, 1/11, −1/9), ×4, 13 cm⁻¹, 1.8 km/s, 9.6 ps, 2.1%; branch 3 at q = (1/7, 0, 0), ×2, 19 cm⁻¹, 2.8 km/s, 4.3 ps, 1.7%; branch 1 at q = (1/7, 0, 0), ×2, 10 cm⁻¹, 1.6 km/s, 13 ps, 1.7%; branch 3 at q = (1/7, 0, −1/9), ×2, 17 cm⁻¹, 3.1 km/s, 3.8 ps, 1.6%. The modes nearest Γ also stand for the longer waves that the mesh misses, so their shares, and those of the lowest frequencies, depend on the mesh. The four-phonon rates are sampled at random, so the lifetime and share of a mode that is scattered mostly that way can be far off.", "It would be 28% higher without four-phonon scattering, the same with one isotope of each element, and the same by relaxation times. Tunnelling between modes gives 62% of it, or 0.21 W/(m K), which is left out of the shares of the heat above. Our own correction for the longest sound waves, which phono3py's mesh samples poorly, gives 5% of the conductivity. In grains of 100 nm, whose walls scatter every phonon, it is 0.33 W/(m K), or 97% as much. That includes 0.21 W/(m K) of tunnelling, which was calculated again with the walls' scattering added to the modes' widths. Of the heat in those grains, tunnelling aside, half is carried below 28 cm⁻¹ and nine tenths below 134, and the lowest three branches carry 68%. With tunnelling, the conductivity within such a grain is 0.30 W/(m K) along a, 0.42 along b and 0.29 along c. Tunnelling isn't calculated again for the mean values without four-phonon scattering and with one isotope of each element, but is held at 0.21 W/(m K).", "By the fitted force constants, the lowest optical mode at Γ is 44 cm⁻¹, moving the atoms mostly along a, with 51% of its kinetic energy on Ag, 26% on Se and 18% on Sr; and the lowest mode of the waves that double the cell, at q = (1, 0, 1/2), is 30 cm⁻¹, with 72% of its kinetic energy on Ag and 14% on Se. Under 40 cm⁻¹ the fit can be off by tens of cm⁻¹, and can hide a weak instability. A mode can be low because its atoms are heavy, so these shares needn't show which atom is held most loosely.", "At 600 K its phonons are strongly damped. Heat then also shifts their frequencies, which is left out, and can change the value by a third or more.", "A separate calculation of its harmonic spectrum, by frozen waves, found no imaginary mode at its own wavevectors."]}, "run_times": {"this_property": ["Drawing of randomly displaced supercells: 2 s on 4 vCPUs (Intel Xeon).", "r²SCAN single point, 110 runs: from 8 s (40 atoms, 9 k-points) to 20 s (40 atoms, 16 k-points) on 16 vCPUs (AMD EPYC), summing to 22 min.", "r²SCAN single point, 72 runs: from 15 s (24 atoms, 9 k-points) to 33 s (32 atoms, 9 k-points) on 4 vCPUs (AMD EPYC), summing to 29 min.", "r²SCAN DFPT permittivity and Born charges with their ground state (8 atoms, 192 k-points, 726-point k-mesh for the density and further k-points of its own for the field's response): 2.6 min on 16 vCPUs (AMD EPYC).", "phono3py and FourPhonon, phonon Boltzmann transport with three-phonon scattering and randomly sampled four-phonon processes, after a fit of force constants to given forces (8 atoms, 1,386 three-phonon q-points): 7.9 min on 16 vCPUs (AMD EPYC).", "Together these used 11 vCPU-hours."]}}